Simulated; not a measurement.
{"material": "amorphous SiO₂/largely crystalline HfO₂ with an oxide layer of 50% Ra and 50% Yb", "family": "dipole layers between amorphous silica and largely crystalline hafnia", "design": {"dopant": "Yb", "codopant": "Ra", "share": 50}, "added_cations_1e14_per_cm2": {"Ra": 3.63, "Yb": 3.63}, "method": "Learned potentials made this structure. NEP89 quenched the two films, and PET-MAD relaxed them, and then, with every mass set to 25 u, melted the middle of the stack at 5000 K, held it at 3200 K for 4.5 ps, cooled it to 1400 K in 9 ps and then to 100 K, and relaxed it. r²SCAN in VASP at 420 eV (PAW, Γ point, dipole correction) then relaxed it for up to 12 steps, towards 0.12 eV/Å. Atoms tagged 0 stayed where the potentials put them, and those tagged 2 moved as one body. A threshold shift is the vacuum step of a blank, which is the same stack with a layer of HfO₂, less this stack's. The learned potential is poor for open 4f shells, so it melted Lu in place of Yb, and only the DFT relaxation tells the two apart. There Yb is trivalent, with its 4f electrons held in the core, so their levels are left out of the gap. Our DFT code has no PAW file of Eu, Gd or Yb with 4f in the core, so VASP calculated these cells. The undoped ones are our DFT code's.", "check_against_measurements": "This method missed its check: for six elements, differences between mean shifts were 0.32 V off, where 0.25 was allowed and predicting no change gives 0.44. That supports a large change's direction, and not its size. The other quantities are unchecked. No measured shift was compared for Ra. No measured shift was compared for Yb.", "limits": "There is no silicon channel, gate metal or fixed charge, and the layer was put at the interface by hand. The potentials have no explicit long-range electrostatics. PET-MAD's energies favour large dipoles more than r²SCAN's do, so it probably exaggerates differences between layers. The slab's free faces can set its gap. The melt's height is fixed by an assumed volume for each oxide, which the added thickness mostly repeats.", "note": "This is one small glass. Its step scatters from glass to glass by 0.6 to 1.2 V, depending on the layer, so only the mean of many is a prediction. A state's shares are of its weight inside VASP's PAW spheres, and another division would give other shares.", "zero_of_the_shifts": "The blank only adds HfO₂ to HfO₂, which should shift nothing, yet its vacuum step lies 0.26 ± 0.05 V from that of the stack with no layer, for an unknown cause. So the zero of these shifts is unsure by about that much, and those from the blank were mostly more negative than the measured ones.", "threshold_shift_of_all_cells_V": {"mean": -0.791, "standard_error": 0.085, "cells": 128, "mean_from_the_stack_with_no_layer": -0.526}, "r2SCAN": {"vacuum_step_hafnia_less_silica_eV": -0.889, "slab_gap_eV": 3.41, "highest_filled_state_shares": {"O": 0.85, "Si": 0.0, "Hf": 0.05, "Yb": 0.1, "Ra": 0.0}, "lowest_empty_state_shares": {"O": 0.2, "Si": 0.0, "Hf": 0.74, "Yb": 0.0, "Ra": 0.06}, "threshold_shift_V": -0.972, "largest_force_left_eV_per_angstrom": 0.287, "dopants": {"Ra": {"effective_coordination_number": 6.01, "oxygen_bond_angstrom": 2.843, "share_of_its_oxygens_on_Si": 0.33, "share_of_its_oxygens_on_Hf": 0.75}, "Yb": {"effective_coordination_number": 5.36, "oxygen_bond_angstrom": 2.198, "share_of_its_oxygens_on_Si": 0.61, "share_of_its_oxygens_on_Hf": 0.44}}, "Si_O_Si_bridges": 42, "oxygens_on_one_Si": 12, "O_O_bonds": 0}, "structure_from_the_learned_potentials": {"cell_angstrom": [10.5, 10.5, 30.0], "elements": "O O O O Si O Si O O O O O Si O O Si Si Si O Si Si O O O Si O Si O O Si O O O Si O O O O O Si Si O O Si O O O O O Si Si O O O O O O Si Si O Si O O O Si Si O O Si O O Si O Hf Hf O O O O O O O O O O O O Hf O O Hf Hf O O O Hf Hf O O Hf O Hf Hf O Hf Hf Hf Hf O O Hf O Hf O O O O O O O O O O Hf O O O O Hf Hf Hf Hf O O O O Hf O Hf O O Hf O O Yb Yb Yb Yb O O O O Ra O O O O O Ra O Ra Ra", "tags": "010011110010000101000110111100010010000011101100100010111111000110101101212112222211122112221222111211121121112222121111211121222112122222212111111111111111111111", "positions_angstrom": [[7.958, 3.794, 7.859], [6.272, 8.497, 10.173], [5.118, 6.359, 5.559], [9.864, 5.05, 6.308], [2.856, 9.725, 9.75], [0.786, 2.906, 10.001], [1.844, 1.31, 13.516], [0.79, 1.465, 12.227], [9.252, 0.925, 8.01], [0.346, 1.408, 5.877], [2.923, 0.169, 13.083], [6.62, 9.999, 7.873], [1.799, 3.466, 8.821], [5.679, 4.941, 7.648], [5.818, 0.955, 5.7], [1.491, 7.766, 11.582], [1.825, 1.175, 6.555], [3.92, 3.668, 13.546], [1.164, 7.209, 6.766], [4.845, 2.131, 6.25], [5.746, 4.946, 6.015], [6.046, 3.84, 9.896], [6.928, 8.522, 16.171], [1.703, 10.051, 6.56], [0.784, 1.388, 10.587], [0.848, 1.013, 14.69], [6.942, 7.344, 11.114], [4.246, 4.016, 11.938], [5.318, 7.782, 7.888], [0.31, 5.913, 7.34], [3.46, 8.271, 6.214], [8.965, 6.361, 17.626], [8.858, 8.914, 9.039], [5.643, 9.071, 8.822], [2.671, 8.842, 11.096], [2.117, 8.838, 8.639], [7.311, 4.863, 5.55], [4.976, 3.59, 5.498], [1.847, 2.175, 7.843], [2.095, 8.552, 7.04], [9.452, 7.514, 9.615], [0.981, 8.284, 13.058], [7.388, 0.507, 10.154], [9.296, 1.217, 6.381], [9.77, 9.373, 14.734], [3.303, 3.6, 9.522], [4.357, 10.012, 9.14], [9.771, 6.56, 8.365], [8.272, 6.729, 10.393], [6.4, 3.652, 8.332], [5.002, 7.804, 6.288], [8.697, 2.614, 5.804], [0.207, 7.807, 10.588], [8.28, 0.032, 5.831], [2.107, 0.628, 10.05], [9.935, 0.491, 10.406], [3.521, 5.103, 14.142], [8.759, 0.052, 9.323], [6.394, 1.028, 11.379], [2.222, 6.372, 11.646], [6.719, 10.214, 6.235], [3.318, 1.574, 5.977], [5.481, 2.404, 7.76], [5.233, 3.133, 14.27], [0.257, 8.143, 14.505], [8.514, 4.124, 6.362], [5.045, 1.797, 10.82], [6.064, 8.851, 5.611], [4.603, 3.319, 10.487], [5.899, 6.201, 11.459], [1.253, 4.799, 8.072], [4.329, 9.947, 13.225], [6.296, 2.472, 22.678], [5.031, 9.83, 16.811], [7.761, 2.469, 24.07], [4.964, 10.234, 14.713], [6.177, 2.425, 19.34], [1.043, 5.972, 22.681], [1.043, 9.476, 22.678], [1.046, 2.475, 22.688], [9.019, 9.485, 22.48], [3.807, 7.726, 24.437], [7.535, 10.135, 14.177], [4.09, 8.009, 16.821], [10.364, 4.294, 16.897], [6.613, 4.218, 24.5], [3.77, 9.486, 22.481], [1.973, 9.923, 20.555], [7.286, 4.173, 16.367], [3.805, 4.224, 24.447], [5.183, 7.72, 22.971], [7.766, 5.969, 24.069], [4.473, 8.33, 13.246], [1.368, 7.725, 24.49], [9.021, 2.473, 22.488], [5.177, 0.722, 22.97], [0.172, 6.227, 16.636], [5.973, 9.191, 18.519], [8.97, 2.359, 18.557], [10.427, 0.725, 22.972], [5.208, 0.603, 20.913], [6.45, 8.375, 14.127], [6.225, 9.452, 20.437], [6.618, 7.72, 24.496], [8.518, 4.223, 17.802], [4.353, 2.501, 20.188], [7.766, 9.474, 24.067], [6.77, 5.894, 20.509], [0.09, 0.451, 20.872], [2.791, 1.114, 20.078], [2.515, 5.972, 24.067], [6.293, 9.471, 22.681], [2.514, 2.473, 24.075], [9.053, 4.224, 24.444], [5.529, 10.374, 12.205], [1.361, 0.722, 24.499], [6.356, 6.143, 18.6], [0.883, 9.755, 18.779], [1.63, 6.629, 17.875], [6.488, 0.74, 16.636], [9.052, 0.722, 24.445], [0.226, 8.018, 20.847], [5.279, 4.434, 20.878], [9.552, 9.38, 19.996], [6.61, 0.722, 24.496], [3.016, 8.544, 19.535], [3.803, 0.725, 24.443], [1.365, 4.226, 24.502], [10.43, 7.725, 22.968], [7.888, 2.236, 20.177], [2.321, 8.622, 17.609], [10.429, 4.222, 22.976], [7.85, 7.899, 20.078], [9.02, 5.975, 22.484], [9.057, 7.726, 24.437], [3.773, 5.97, 22.484], [2.514, 9.477, 24.065], [3.77, 2.477, 22.489], [5.178, 4.218, 22.975], [1.214, 8.059, 15.839], [6.294, 5.968, 22.685], [7.482, 7.767, 17.986], [5.429, 7.593, 20.922], [7.877, 0.186, 20.311], [4.108, 6.344, 12.52], [8.394, 10.341, 16.256], [6.541, 1.517, 14.649], [9.385, 0.623, 13.493], [8.666, 1.731, 15.055], [3.347, 3.54, 18.876], [10.016, 6.666, 14.706], [2.673, 2.672, 13.681], [4.798, 5.248, 16.528], [8.083, 4.419, 19.961], [7.342, 1.781, 12.457], [7.525, 7.99, 12.491], [3.214, 10.475, 17.207], [6.173, 6.449, 14.472], [1.417, 1.953, 17.741], [8.915, 9.209, 18.022], [2.788, 6.004, 20.104], [7.958, 4.879, 13.751]]}, "structure_after_r2SCAN": {"cell_angstrom": [10.5, 10.5, 30.0], "elements": "O O O O Si O Si O O O O O Si O O Si Si Si O Si Si O O O Si O Si O O Si O O O Si O O O O O Si Si O O Si O O O O O Si Si O O O O O O Si Si O Si O O O Si Si O O Si O O Si O Hf Hf O O O O O O O O O O O O Hf O O Hf Hf O O O Hf Hf O O Hf O Hf Hf O Hf Hf Hf Hf O O Hf O Hf O O O O O O O O O O Hf O O O O Hf Hf Hf Hf O O O O Hf O Hf O O Hf O O Yb Yb Yb Yb O O O O Ra O O O O O Ra O Ra Ra", "tags": "010011110010000101000110111100010010000011101100100010111111000110101101212112222211122112221222111211121121112222121111211121222112122222212111111111111111111111", "positions_angstrom": [[7.958, 3.794, 7.859], [6.308, 8.522, 10.157], [5.118, 6.359, 5.559], [9.864, 5.05, 6.308], [2.859, 9.738, 9.748], [0.786, 2.897, 10.007], [1.93, 1.257, 13.448], [0.804, 1.342, 12.212], [9.252, 0.925, 8.01], [0.346, 1.408, 5.877], [3.152, 0.318, 12.956], [6.62, 9.999, 7.873], [1.799, 3.466, 8.821], [5.679, 4.941, 7.648], [5.818, 0.955, 5.7], [1.536, 7.777, 11.612], [1.825, 1.175, 6.555], [3.839, 3.61, 13.544], [1.164, 7.209, 6.766], [4.845, 2.131, 6.25], [5.746, 4.946, 6.015], [6.043, 3.862, 9.886], [7.1, 8.375, 16.062], [1.703, 10.051, 6.56], [0.807, 1.363, 10.576], [1.07, 0.749, 14.662], [6.973, 7.369, 11.089], [4.276, 4.019, 11.964], [5.318, 7.782, 7.888], [0.31, 5.913, 7.34], [3.46, 8.271, 6.214], [9.086, 5.974, 17.33], [8.858, 8.914, 9.039], [5.643, 9.071, 8.822], [2.648, 8.886, 11.091], [2.117, 8.838, 8.639], [7.311, 4.863, 5.55], [4.976, 3.59, 5.498], [1.847, 2.175, 7.843], [2.095, 8.552, 7.04], [9.482, 7.516, 9.623], [0.902, 8.383, 13.006], [7.453, 0.581, 10.165], [9.296, 1.217, 6.381], [9.775, 9.207, 14.85], [3.304, 3.599, 9.529], [4.357, 10.012, 9.14], [9.771, 6.56, 8.365], [8.302, 6.72, 10.388], [6.4, 3.652, 8.332], [5.002, 7.804, 6.288], [8.697, 2.614, 5.804], [0.273, 7.725, 10.563], [8.28, 0.032, 5.831], [2.146, 0.666, 10.0], [9.997, 0.441, 10.355], [3.519, 5.038, 14.195], [8.778, 0.054, 9.33], [6.493, 1.128, 11.42], [2.336, 6.437, 11.819], [6.719, 10.214, 6.235], [3.318, 1.574, 5.977], [5.481, 2.404, 7.76], [5.042, 2.873, 14.292], [0.284, 8.024, 14.474], [8.514, 4.124, 6.362], [5.104, 1.821, 10.832], [6.064, 8.851, 5.611], [4.61, 3.33, 10.51], [5.951, 6.203, 11.421], [1.253, 4.799, 8.072], [4.498, 10.011, 13.195], [6.615, 2.13, 22.486], [5.175, 9.627, 16.751], [8.08, 2.127, 23.879], [5.085, 10.174, 14.712], [6.309, 2.052, 19.079], [1.362, 5.63, 22.489], [1.362, 9.134, 22.486], [1.365, 2.133, 22.496], [9.338, 9.143, 22.288], [4.126, 7.384, 24.245], [7.607, 10.209, 14.206], [4.276, 7.808, 16.591], [10.539, 3.972, 16.588], [6.932, 3.876, 24.308], [4.089, 9.144, 22.289], [2.225, 9.528, 20.375], [7.353, 3.716, 16.001], [4.124, 3.882, 24.256], [5.502, 7.378, 22.779], [8.084, 5.627, 23.878], [4.587, 8.399, 13.119], [1.687, 7.383, 24.298], [9.34, 2.131, 22.296], [5.496, 0.38, 22.778], [0.344, 5.912, 16.404], [6.194, 8.89, 18.382], [9.053, 1.91, 18.172], [10.746, 0.383, 22.781], [5.557, 0.27, 20.746], [6.552, 8.41, 14.076], [6.548, 9.104, 20.274], [6.937, 7.378, 24.304], [8.7, 3.782, 17.377], [4.551, 2.135, 20.014], [8.085, 9.132, 23.875], [6.977, 5.523, 20.252], [0.382, 0.096, 20.705], [3.083, 0.706, 19.956], [2.834, 5.63, 23.875], [6.612, 9.129, 22.489], [2.833, 2.131, 23.883], [9.372, 3.882, 24.252], [5.718, 10.412, 12.201], [1.68, 0.38, 24.307], [6.548, 5.889, 18.396], [1.1, 9.396, 18.627], [1.848, 6.258, 17.614], [6.568, 0.617, 16.65], [9.371, 0.38, 24.253], [0.524, 7.678, 20.683], [5.588, 4.066, 20.697], [9.826, 9.039, 19.824], [6.929, 0.38, 24.304], [3.218, 8.147, 19.346], [4.122, 0.383, 24.252], [1.684, 3.884, 24.31], [10.749, 7.383, 22.776], [8.027, 1.905, 19.848], [2.513, 8.275, 17.433], [10.748, 3.88, 22.784], [8.126, 7.582, 19.868], [9.339, 5.633, 22.292], [9.376, 7.384, 24.245], [4.092, 5.628, 22.292], [2.833, 9.135, 23.873], [4.089, 2.135, 22.297], [5.496, 3.876, 22.783], [1.332, 7.854, 15.718], [6.613, 5.626, 22.493], [7.714, 7.47, 17.786], [5.751, 7.252, 20.751], [8.177, -0.132, 20.082], [4.272, 6.344, 12.695], [8.488, 10.263, 16.359], [6.763, 1.705, 14.824], [9.542, 0.462, 13.618], [8.947, 1.574, 15.211], [3.504, 3.199, 18.797], [10.113, 6.508, 14.556], [2.465, 2.771, 13.542], [4.87, 5.075, 16.443], [8.279, 4.03, 19.56], [7.408, 1.938, 12.485], [7.607, 8.016, 12.442], [3.358, 10.175, 17.165], [6.1, 6.459, 14.235], [1.541, 1.578, 17.576], [9.155, 8.87, 17.872], [2.856, 5.626, 19.966], [7.967, 4.921, 13.296]]}, "run_times": ["melt and quench of 2 cells with the learned potential PET-MAD, 64 runs (162 atoms): 2,057 to 6,083 s each on 4 vCPUs (AMD EPYC, Intel Xeon).", "r²SCAN relaxation in VASP, 128 runs (162 atoms): 1,213 to 7,098 s each on 16 vCPUs (AMD EPYC, Intel Xeon).", "HSE06 single point in VASP, 4 runs (162 atoms): 1,849 to 2,240 s each on 16 vCPUs (AMD EPYC, Intel Xeon)."]}